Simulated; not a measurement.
{"formula": "Ti4GaSiN2", "space_group": "P-6m2", "property": "relaxed structure and formation energy", "method": {"name": "r²SCAN", "program": "dft", "known_error": "On compounds other than oxides and halides in our tests, it missed measured formation enthalpies by 0.06 eV per atom and volumes by 1.6% on average. Its competing phases and elements may have used any of our builds. Put on one zero, their energies agreed within 0.13 meV per atom in nine of ten, but about one magnetic run in fifty ended in another state."}, "notes": ["A learned potential took the relaxation's first steps, and DFT finished it. No distortion of lower symmetry was looked for, except any that an order of spins or orbitals brings, so the crystal may be unstable against one.", "The hull is built from a list of measured and predicted phases of these elements, in the same method. Most of those were relaxed by a learned potential and then loosely by DFT, which in a few left the potential's cell as it was.", "In our tests the cohesive energies of 22 transition metals missed by 0.4 eV per atom on average, and a compound carries its elements' errors in proportion.", "The states at the Fermi level are averaged over about 0.1 eV.", "A label such as Ti1 counts that element's sites, in the structure's order.", "Our list of phases has no other structure of this formula, so none was compared."], "values": {"formation_energy_eV_per_atom": -1.312, "energy_above_hull_meV_per_atom": 45, "cohesive_energy_eV_per_atom": 5.79, "band_gap_eV": 0.0, "states_at_fermi_level_per_eV_per_atom": 0.47, "unenhanced_sommerfeld_coefficient_mJ_per_K2_per_mol_of_atoms": 1.12, "density_g_per_cm3": 5.23, "volume_Å3_per_atom": 12.58, "magnetic_order": "none", "dimensions_of_bonding": 3, "is_polar": false, "nearest_neighbours_Å": {"Ti–N": 2.07, "Ti–Si": 2.64, "Ti–Ga": 2.77}, "neighbours": {"Ti1": "3 N at 2.10 Å, 3 Si at 2.64 Å and 9 Ti (3 at 2.90 and 6 at 2.99 Å)", "Ti2": "3 N at 2.07 Å, 3 Ga at 2.77 Å and 9 Ti (3 at 2.90 and 6 at 2.99 Å)", "Ga": "6 Ti at 2.77 Å and 6 Ga at 2.99 Å [anticuboctahedron]", "Si": "6 Ti at 2.64 Å", "N": "6 Ti (3 at 2.07 and 3 at 2.10 Å) [NTi₆ octahedron]"}, "shortest_distances_of_other_pairs_Å": {"Si–Si": 2.99}, "lowest_mixture_of_other_formulas": [{"formula": "GaTi4N3", "space_group": "P6_3/mmc", "share_of_atoms": 0.5, "formation_energy_eV_per_atom": -1.653, "structure_is_by_analogy": true}, {"formula": "TiSi", "space_group": "Pnma", "share_of_atoms": 0.25, "formation_energy_eV_per_atom": -0.796, "structure_is_from": "the Materials Project"}, {"formula": "Ti2GaN", "space_group": "P6_3/mmc", "share_of_atoms": 0.25, "formation_energy_eV_per_atom": -1.325, "structure_is_from": "the Materials Project"}], "energy_above_that_mixture_meV_per_atom": 45}, "structure": {"cell": {"a": 2.991, "c": 12.993}, "sites": [["Ti", "2g", 0, 0, 0.3459], ["Ti", "2h", "1/3", "2/3", 0.1665], ["Ga", "1a", 0, 0, 0], ["Si", "1d", "1/3", "2/3", 0.5], ["N", "2i", "2/3", "1/3", 0.2543]], "relaxed_in": "r²SCAN", "before_relaxation": {"source": "a calculated one from the Open Quantum Materials Database", "space_group": "P-6m2", "cell": {"a": 2.993, "c": 13.064}, "sites": [["Ti", "2g", 0, 0, 0.3459], ["Ti", "2h", "1/3", "2/3", 0.1661], ["Ga", "1a", 0, 0, 0], ["Si", "1d", "1/3", "2/3", 0.5], ["N", "2i", "2/3", "1/3", 0.2542]]}}, "notes_on_the_results": {"notes": ["Through its 3 N, each Ti shares edges with 3 Ti, and corners with 9 Ti (Ti–N–Ti 91 to 179°). That count leaves out Ga and Si.", "The formation energy is relative to ω-Ti (lower in r²SCAN than its usual form), α-Ga, diamond Si and N₂ molecules.", "No lower state came from starting with parallel spins."]}, "run_times": {"relaxation_and_ground_state": ["The learned potential PET-MAD, first guess at the structure, which DFT may not use (8 atoms): 13 s on 4 vCPUs (AMD EPYC).", "r²SCAN single point, 5 runs (8 atoms): from 8 s (432 k-points, light settings) to 11 s (128 k-points, spin-polarised) on 4 vCPUs (AMD EPYC), summing to 48 s.", "r²SCAN relaxation (8 atoms, 432 k-points, 6 steps): 9 s on 4 vCPUs (AMD EPYC).", "r²SCAN relaxation (8 atoms, 1,156 k-points, 5 steps): 11 s on 16 vCPUs (AMD EPYC).", "r²SCAN single point with band energies (8 atoms, 507 k-points, bands at 174 k-points): 18 s on 4 vCPUs (AMD EPYC).", "Together these used 8.8 vCPU-minutes."]}}